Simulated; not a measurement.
{"formula": "PrHo3S6", "space_group": "P2_1/m", "property": "relaxed structure and formation energy", "method": {"name": "r²SCAN", "program": "our DFT code", "known_error": "On compounds of trivalent lanthanides with 4f in the core in our tests, it missed measured volumes by 1.5% and five formation enthalpies by 0.1 eV per atom on average. Its competing phases and elements may have used any of our builds. Put on one zero, their energies agreed within 0.13 meV per atom in nine of ten, but about one magnetic run in fifty ended in another state."}, "notes": ["A learned potential took the relaxation's first steps, and DFT finished it. No distortion of lower symmetry was looked for, except any that an order of spins or orbitals brings, so the crystal may be unstable against one.", "The hull is built from a list of measured and predicted phases of these elements, in the same method. Most of those were relaxed by a learned potential and then loosely by DFT, which in a few left the potential's cell as it was.", "A label such as Ho1 counts that element's sites, in the structure's order.", "The formation energy is relative to double hcp Pr, hcp Ho (taken without spin, though weak 5d moments would lower that metal by about 20 meV per atom in r²SCAN with 4f frozen) and orthorhombic S₈.", "Our list of phases has no other structure of this formula, so none was compared.", "Pr and Ho are calculated as trivalent, with their 4f electrons held in the core, so those moments and levels are left out. Their PAW files are pslibrary's, regenerated with an added f projector that was set by agreement with VASP.", "Holding 4f in the core leaves false steps in formation energy from one lanthanide to the next. The energy above the hull mostly cancels these steps. A frozen 4f shell overstates the lanthanides' contraction. In our r²SCAN tests against measured cells, insulators' volumes were typically 2% too large with Pr or Nd and 1 to 2% too small with Dy to Tm, against 0.5% too large with Y, La or Lu.", "The gap in r²SCAN is typically 20 to 30% too narrow, by our tests."], "values": {"formation_energy_eV_per_atom": -2.421, "energy_above_hull_meV_per_atom": 0, "band_gap_eV": 1.32, "gap_is_direct": true, "least_direct_gap_eV": 1.32, "density_g_per_cm3": 5.84, "volume_Å3_per_atom": 23.54, "magnetic_order_without_4f_moments": "none", "dimensions_of_bonding": 3, "is_polar": false, "nearest_neighbours_Å": {"Ho–S": 2.64, "Pr–S": 2.92}, "neighbours": {"Pr": "8 S at 2.92 to 3.05 Å", "Ho1 and Ho2": "6 S at 2.64 to 2.78 Å [HoS₆ octahedron, angles 83 to 99°]", "Ho3": "7 S at 2.68 to 2.91 Å", "S1": "2 Ho at 2.91 Å and 3 Pr (2 at 2.92 and 1 at 2.96 Å)", "S2 and S3": "4 Ho at 2.66 to 2.88 Å", "S4": "3 Ho (2 at 2.76 and 1 at 2.85 Å) and 2 Pr at 3.04 Å", "S5": "3 Ho (2 at 2.64 and 1 at 2.71 Å) and 1 Pr at 3.00 Å", "S6": "3 Ho (1 at 2.71 and 2 at 2.78 Å) and 2 Pr at 3.05 Å"}, "shortest_distances_of_other_pairs_Å": {"Pr–Ho": 3.97, "Pr–Pr": 3.98, "Ho–Ho": 3.98}, "lowest_mixture_of_other_formulas": [{"formula": "Ho2S3", "space_group": "Ia-3", "share_of_atoms": 0.5, "formation_energy_eV_per_atom": -2.411, "structure_is_by_analogy": true}, {"formula": "PrHoS3", "space_group": "Cmcm", "share_of_atoms": 0.5, "formation_energy_eV_per_atom": -2.409, "structure_is_by_analogy": true}], "energy_above_that_mixture_meV_per_atom": -11}, "structure": {"cell": {"a": 11.043, "b": 3.979, "c": 11.321, "beta": 108.8}, "sites": [["Pr", "2e", 0.0497, 0.25, 0.1954], ["Ho", "2e", 0.1615, 0.25, 0.5871], ["Ho", "2e", 0.4421, 0.25, 0.3328], ["Ho", "2e", 0.6797, 0.25, 0.0019], ["S", "2e", 0.1195, 0.25, 0.9635], ["S", "2e", 0.3943, 0.25, 0.558], ["S", "2e", 0.4778, 0.25, 0.1115], ["S", "2e", 0.7332, 0.25, 0.7715], ["S", "2e", 0.8024, 0.25, 0.2514], ["S", "2e", 0.918, 0.25, 0.5928]], "relaxed_in": "r²SCAN", "before_relaxation": {"source": "a calculated one from the Materials Project", "space_group": "P2_1/m", "cell": {"a": 11.042, "b": 3.979, "c": 11.312, "beta": 108.83}, "sites": [["Pr", "2e", 0.0494, 0.25, 0.1952], ["Ho", "2e", 0.1616, 0.25, 0.5873], ["Ho", "2e", 0.4417, 0.25, 0.333], ["Ho", "2e", 0.6794, 0.25, 0.0018], ["S", "2e", 0.1194, 0.25, 0.9635], ["S", "2e", 0.3946, 0.25, 0.5586], ["S", "2e", 0.4777, 0.25, 0.1118], ["S", "2e", 0.7337, 0.25, 0.7717], ["S", "2e", 0.8028, 0.25, 0.2512], ["S", "2e", 0.9181, 0.25, 0.5928]]}}, "notes_on_the_results": {"notes": ["Through its 8 S, Pr shares faces with 2 Pr and 1 Ho, edges with 2 Pr and 6 Ho, and corners with 6 Ho. Through its 6 S, Ho1 shares edges with 3 Pr and 4 Ho, and corners with 2 Pr and 5 Ho (Ho–S–Ho 118 to 129°). Through its 6 S, Ho2 shares edges with 1 Pr and 6 Ho, and corners with 2 Pr and 4 Ho (Ho–S–Ho 118 to 141°). Through its 7 S, Ho3 shares a face with 1 Pr, edges with 2 Pr and 6 Ho, and corners with 2 Pr and 3 Ho.", "The relaxed crystal is itself among the listed phases, one from the Materials Project, and the Materials Project or the COD lists a sample in its space group.", "No moments survive from a start with parallel spins.", "The band gap is direct, at Γ."]}, "run_times": {"relaxation_and_ground_state": ["The learned potential PET-OMat, first guess at the structure, which DFT may not use (20 atoms): 7 s on 4 vCPUs (Intel Xeon).", "Our DFT code, r²SCAN single point (20 atoms, 24 k-points, spin-polarised): 37 s on 4 vCPUs (AMD EPYC).", "Our DFT code, r²SCAN single point (20 atoms, 90 k-points): 13 s on 16 vCPUs (AMD EPYC).", "Our DFT code, r²SCAN relaxation (20 atoms, 24 k-points, 6 steps): 13 s on 16 vCPUs (AMD EPYC).", "Our DFT code, r²SCAN single point with band energies (20 atoms, 20 k-points, bands at 57 k-points): 15 s on 16 vCPUs (AMD EPYC).", "Our DFT code, r²SCAN single point with band energies (20 atoms, 20 k-points, bands at 5 k-points): 14 s on 4 vCPUs (AMD EPYC).", "Together these used 15 vCPU-minutes."]}}